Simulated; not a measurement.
{"formula": "CsMgAs", "space_group": "P4/nmm", "property": "relaxed structure and formation energy", "method": {"name": "r²SCAN+rVV10", "program": "dft"}, "notes": ["A learned potential took the relaxation's first steps, and DFT finished it. No distortion of lower symmetry was looked for, except any that an order of spins or orbitals brings, so the crystal may be unstable against one.", "The hull is built from a list of measured and predicted phases of these elements, in the same method. Most of those were relaxed by a learned potential and then loosely by DFT, which in a few left the potential's cell as it was.", "The formation energy is relative to bcc Cs, hcp Mg and grey As.", "Our list of phases has no other structure of this formula, so none was compared.", "The gap in r²SCAN+rVV10 is typically 20 to 30% too narrow, by our tests."], "values": {"formation_energy_eV_per_atom": -0.858, "energy_above_hull_meV_per_atom": 0, "cohesive_energy_eV_per_atom": 2.74, "band_gap_eV": 1.46, "gap_is_direct": false, "least_direct_gap_eV": 1.52, "density_g_per_cm3": 4.25, "volume_Å3_per_atom": 30.21, "magnetic_order": "none", "dimensions_of_bonding": 3, "is_polar": false, "nearest_neighbours_Å": {"Mg–As": 2.72, "Cs–As": 3.65}, "neighbours": {"Cs": "5 As (4 at 3.65 and 1 at 4.00 Å) and 4 Mg at 3.84 Å [1 more As at 4.51 Å]", "Mg": "4 As at 2.72 Å [MgAs₄ tetrahedron, angles 106 to 116°]", "As": "4 Mg at 2.72 Å and 5 Cs (4 at 3.65 and 1 at 4.00 Å)"}, "shortest_distances_of_other_pairs_Å": {"Mg–Mg": 3.26}, "lowest_mixture_of_other_formulas": [{"formula": "CsMg4As3", "space_group": "P4/mmm", "share_of_atoms": 0.667, "formation_energy_eV_per_atom": -0.825, "structure_is_by_analogy": true}, {"formula": "Cs3As", "space_group": "P6_3cm", "share_of_atoms": 0.333, "formation_energy_eV_per_atom": -0.464, "structure_is_from": "the Materials Project"}], "energy_above_that_mixture_meV_per_atom": -153}, "structure": {"origin_choice": 2, "cell": {"a": 4.615, "c": 8.511}, "sites": [["Cs", "2c", 0.25, 0.25, 0.3605], ["Mg", "2a", 0.75, 0.25, 0], ["As", "2c", 0.25, 0.25, 0.8309]], "relaxed_in": "r²SCAN+rVV10", "before_relaxation": {"source": "a calculated one, made by putting other elements into a structure from the Materials Project or the Crystallography Open Database and relaxing it with the learned potential PET-OMat", "space_group": "P4/nmm", "origin_choice": 2, "cell": {"a": 4.673, "c": 8.893}, "sites": [["Cs", "2c", 0.25, 0.25, 0.3463], ["Mg", "2a", 0.75, 0.25, 0], ["As", "2c", 0.25, 0.25, 0.8354]]}}, "notes_on_the_results": {"notes": ["Through its 4 As, Mg shares edges with 4 Mg, and corners with 4 Mg (Mg–As–Mg 116°). That count leaves out Cs.", "The crystal's strongest bonds, judged by their lengths, formed layers before its relaxation, and now form a three-dimensional network. A bond that joins them, Cs–As, has shortened from 4.35 to 4.00 Å.", "The relaxed crystal is itself among the listed phases, one built by analogy with a form of KMgAs.", "No moments survive from a start with parallel spins.", "The band gap is indirect, from Z to Γ. The least direct gap lies at Γ."], "on_the_method": {"known_error": "On compounds with a large volume per atom in our tests, it missed measured formation enthalpies by 0.06 eV per atom and volumes by 1.7% on average. Its competing phases and elements may have used any of our builds. Put on one zero, their energies agreed within 0.13 meV per atom in nine of ten, but about one magnetic run in fifty ended in another state."}}, "run_times": {"relaxation_and_ground_state": ["The learned potential PET-MAD, first guess at the structure, which DFT may not use (6 atoms): 9 s on 4 vCPUs (AMD EPYC).", "r²SCAN+rVV10 single point, 2 runs (6 atoms): 7 s (192 k-points) and 11 s (75 k-points, spin-polarised) on 4 vCPUs (Intel Xeon).", "r²SCAN+rVV10 relaxation (6 atoms, 75 k-points, 5 steps): 22 s on 4 vCPUs (AMD EPYC 7R43).", "r²SCAN+rVV10 single point with band energies, 2 runs (6 atoms, 75 k-points): 7 s (bands at 12 k-points) and 10 s (bands at 59 k-points) on 4 vCPUs (Intel Xeon).", "Together these used 4.4 vCPU-minutes."]}}